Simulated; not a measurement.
{"formula": "La5IrAu2", "space_group": "Pbam", "property": "electric field gradients and quadrupole couplings", "method": {"name": "r²SCAN", "program": "dft", "known_error": "These runs use's own PAW data, which differ from the ground state's."}, "notes": ["The gradients are for atoms at rest. Vzz is the tensor's principal value of largest size. A coupling is the size of eQVzz/h, for the isotope's tabulated quadrupole moment Q (Stone, IAEA, INDC(NDS)-0833, 2021). A site's number counts its element's sites in the structure's order.", "Spin–orbit coupling is left out, which can move the gradients at and beside Ir and Au. In our tests it moved some heavy elements' by next to nothing, and Bi's in Bi₂Se₃ by over half.", "At La1, La2, La3 and Ir, a coarser mesh of k-points may change the gradient by up to a quarter, or by 0.04 × 10²¹ V/m² where it is small."], "caution": "The crystal's structure or ground state is in some doubt; see the notes after the results.", "values": {"sites": {"La1": {"Vzz_1e21_V_per_m2": 14.6, "asymmetry": 0.09, "isotope": "139La", "quadrupole_coupling_size_MHz": 72.6, "highest_NQR_line_MHz": 15.6}, "La2": {"Vzz_1e21_V_per_m2": 10.4, "asymmetry": 0.45, "isotope": "139La", "quadrupole_coupling_size_MHz": 51.8, "highest_NQR_line_MHz": 10.9}, "La3": {"Vzz_1e21_V_per_m2": 1.21, "asymmetry": 0.01, "isotope": "139La", "quadrupole_coupling_size_MHz": 6.01, "highest_NQR_line_MHz": 1.29}, "Ir": {"Vzz_1e21_V_per_m2": -9.32, "asymmetry": 0.17, "isotope": "191Ir", "quadrupole_coupling_size_MHz": 184, "highest_NQR_line_MHz": 92.4}, "Au": {"Vzz_1e21_V_per_m2": -27.8, "asymmetry": 0.38, "Vzz_axis": "at 81° to its shortest bond (to La)", "isotope": "197Au", "quadrupole_coupling_size_MHz": 367, "highest_NQR_line_MHz": 188}}}, "structure": {"cell": {"a": 9.201, "b": 12.354, "c": 4.241}, "sites": [["La", "2a", 0, 0, 0], ["La", "4g", 0.144, 0.296, 0], ["La", "4h", 0.1784, 0.5796, 0.5], ["Ir", "2c", 0, 0.5, 0], ["Au", "4h", 0.0734, 0.8242, 0.5]], "relaxed_in": "r²SCAN", "starting_structure": "a calculated one from the Alexandria database"}, "ground_state": {"method": "r²SCAN", "program": "dft", "energy_above_hull_meV_per_atom": 16, "magnetic_order": "none"}, "notes_on_the_results": {"notes": ["By Löwdin's projections in the DFT code, Au's d orbitals hold 9.57 electrons, and dxy + dx²−y² − (dxz + dyz)/2 − dz² is −0.01, with z along the axis of Vzz. These counts move charge from anions to cations, so they compare only between sites with like neighbours, and to about 0.03 electron. A positive imbalance makes Vzz more positive, but uneven p orbitals, which aren't counted, often outweigh it.", "The gradient at Au is less sure than the known error says. Those of linear gold(I) were 11 to 38% too small, and those of square-planar gold(III) up to 1.9 mm/s off, most of all where the measured one is near zero.", "The gradient at Ir is less sure than the known error says.", "The remaining notes are on the crystal's structure and ground state.", "The crystal lies 16 meV per atom above another structure of this formula, one built by analogy with a form of La₅IrSb₂, in space group Pnma."]}, "run_times": {"this_property": ["r²SCAN single point with electric field gradients (16 atoms, 400 k-points): 3.8 min on 4 vCPUs (Intel Xeon).", "r²SCAN single point with electric field gradients on a coarser k-mesh as a check (16 atoms, 192 k-points): 3.0 min on 4 vCPUs (Intel Xeon).", "r²SCAN single point (16 atoms, 192 k-points): 30 s on 16 vCPUs (AMD EPYC).", "Together these used 35 vCPU-minutes."]}}